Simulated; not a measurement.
{"formula": "Co7B3", "space_group": "P6_3mc", "property": "plasma frequency and Fermi velocity", "method": {"name": "r²SCAN", "program": "The DFT code and BoltzTraP2 26.3.1", "known_error": "In our tests on 28 metals, its plasma frequencies missed the measured ones by 13% in the median and were mostly too high, most of all in the magnets Fe and FeSn, at 1.7 and 2.6 times the measured."}, "notes": ["BoltzTraP2 interpolated the bands from 252 irreducible k-points. The sums over the Fermi surface are at 300 K, without spin–orbit coupling. The plasma frequency is Drude's, unscreened. All electrons are taken to have one mean free path λ, which isn't calculated. Correlations that make electrons heavier are left out.", "These are the figures of the magnetic order that is given, and can change much with that order.", "The remaining notes are on the crystal's structure and ground state.", "r²SCAN puts the magnetic metals Cr, Fe and Co too low in energy beside many of their compounds, so one that has been made can seem unstable, most of all where that element is among its competing phases.", "r²SCAN can give a metal moments that are too large, or that the real one lacks, and can choose the wrong order."], "structure": {"cell": {"a": 6.962, "c": 4.285}, "sites": [["Co", "2b", "1/3", "2/3", 0], ["Co", "6c", 0.1234, 0.8766, 0.2074], ["Co", "6c", 0.4596, 0.5404, 0.4911], ["B", "6c", 0.1882, 0.8118, 0.7694]], "relaxed_in": "r²SCAN", "starting_structure": "a guess, made by putting other elements into another crystal's structure, and relaxing or resizing it with learned potentials"}, "values": {"plasma_frequency_eV": 3.21, "rms_fermi_velocity_1e5_m_per_s": 2.81, "resistivity_times_mean_free_path_1e-16_ohm_m2": 17.1, "lowest_plasma_frequency_eV": 2.67, "highest_plasma_frequency_eV": 4.07, "resistivity_times_mean_free_path_along_best_axis_1e-16_ohm_m2": 12.0, "resistivity_times_mean_free_path_along_worst_axis_1e-16_ohm_m2": 21.7, "spin_polarisation_of_current_percent": 67}, "ground_state": {"method": "r²SCAN", "program": "dft", "energy_above_hull_meV_per_atom": 38, "magnetic_order": "ferromagnetic"}, "notes_on_the_results": {"notes": ["The plasma frequency is 2.67 eV in the ab plane and 4.07 along c, with a root mean square of 3.21.", "The resistivity times λ is 21.7 × 10⁻¹⁶ Ω m² in the ab plane and 12.0 along c, with a harmonic mean of 17.1.", "The mean plasma frequency is 2.93 eV for the majority spin and 1.31 eV for the minority spin, which add in squares. In these sums the two spins have 0.13 and 0.32 states per eV and atom, with root-mean-square velocities of 4.71 and 1.37 × 10⁵ m/s. With one relaxation time, the current's spin polarisation is 67%, in favour of the majority spin."]}, "run_times": {"this_property": ["r²SCAN single point with band energies, 7 runs (20 atoms, 588 k-points, spin-polarised): from 34 s (bands at 48 k-points) to 72 s (bands at 160 k-points) on 16 vCPUs (AMD EPYC), summing to 7.3 min.", "BoltzTraP2, band interpolation and Boltzmann transport, 3 runs (20 atoms, 20 bands): from 8 s (48 irreducible k-points) to 8 s (252 irreducible k-points) on 4 vCPUs (Intel Xeon), summing to 24 s.", "Together these used 2.0 vCPU-hours."]}}